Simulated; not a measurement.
{"material": "Sr₀.₅Ca₀.₅HfO₃/KNbO₃ on AgTa₀.₂₅Nb₀.₇₅O₃(001)", "family": "junctions of perovskite oxides", "design": {"substrate": "AgTa0.25Nb0.75O3", "face": "001", "first": "Sr0.5Ca0.5HfO3", "second": "KNbO3"}, "junction": "Sr₀.₅Ca₀.₅HfO₃/KNbO₃ on AgTa₀.₂₅Nb₀.₇₅O₃(001)", "structure": "perovskite", "substrate": "AgTa₀.₂₅Nb₀.₇₅O₃", "face": "(001)", "method": {"program": "dft", "version": "0.2.0 for most permittivities and relaxations of superlattices", "settings": "PAW at 520 eV. Each layer is relaxed in r²SCAN as a strained bulk crystal. Its band edges are those of a dielectric-dependent hybrid, which is PBE0 with its share of exact exchange set once to the inverse of the layer's electronic permittivity in r²SCAN. r²SCAN adds the shifts from a finer k-mesh and from spin–orbit coupling. The potentials at the atoms of an r²SCAN superlattice line up the two layers, whose middles are held while the interfaces relax, and the barriers are the mean of its two interfaces'."}, "check_against_measurements": {"summary": "The barrier for holes was compared with five measured junctions (Schafranek et al., 2011; Treske et al., 2015; Baniecki et al., 2017; Kim et al., 2019; Hoffmann et al., 2026), which are too few for a verdict. Two of the five are photoemission values that their authors think 0.3 and 0.4 eV too small, and two more junctions were left out since laboratories disagree. Its mean error was 0.58 eV in a value, more than the measured values' mean size of 0.34 eV, and 0.43 eV in a change between two junctions, which beats predicting no change (0.73 eV) only through one of the five. Two barriers calculated as 1.1 eV were measured as 0.16 and 0.30 eV, and one calculated as −0.54 eV as 0.15 eV. HSE06, which hadn't been chosen beforehand, did better on the same five, with 0.37 eV in a value and 0.16 eV in a change. The barrier for electrons did worse than predicting no change, with a mean error of 1.2 eV on six junctions, whose values were derived from valence offsets and gaps, or from tunnelling fits that their authors call underestimates (Kim et al., 2017 and 2019; Cho et al., 2021). Alloys and the gaps are unchecked.", "properties": {"barrier for holes": {"bar": "missed, with too few cases, an error in a change of 0.43 eV, against a bar of 0.35 and 0.73 for predicting no change, and an error in a value of 0.58 eV, against a bar of 0.17", "least_change_taken_as_resolved": "0.75 eV"}}, "failed": {"barrier for electrons": "an error in a change of 0.83 eV, against a bar of 0.13 and 0.27 for predicting no change"}}, "warnings": "An alloy is one small ordered cell, the interfaces are undoped, and the atoms don't vibrate. Whether a layer could be grown, or would relax its strain, separate or take another structure, is untested. Each bulk layer keeps a centre of inversion, so a ferroelectric is calculated unpolarised. The superlattice's free planes can polarise. In five junctions with a titanate, barring their moves in the plane changed the r²SCAN line-up by up to 0.05 eV. Relaxed in the DFT code's r²SCAN, eleven alloys' lattice constants lay from 0.1% below to 0.8% above the interpolated ones, so an alloy's strains can be out by that much. Two B cations in equal amounts are in rock-salt order, whose gap may be far from a random alloy's. The layers share an AO plane at one interface and a BO₂ plane at the other, and the barriers are the mean of the two. Those planes leave no charge even where the cations' valences differ, so any electron gas is left out.", "definitions": "The barrier for electrons is the second layer's conduction edge less the first's, and that for holes is the first's valence edge less the second's. Of the four methods, the last is the result, and the only one that the check against measurements speaks of. The substrate only sets the lattice in the plane. Strain is positive under tension, against a lattice that in an alloy is interpolated linearly between calculated ones.", "barriers_from_the_first_layer_into_the_second_eV": {"r²SCAN": {"electrons": -2.748, "holes": 0.141}, "HSE06": {"electrons": -2.896, "holes": 0.092}, "dielectric-dependent hybrid": {"electrons": -3.071, "holes": -0.289}, "that hybrid with spin–orbit coupling": {"electrons": -3.08, "holes": -0.264}}, "calculated_alignment": "straddling (type I)", "layers": [{"material": "Sr₀.₅Ca₀.₅HfO₃", "is_an_ordered_model_of_an_alloy": true, "strains_along_the_cell_vectors_in_the_plane_percent": [-2.71, -2.71], "principal_strains_in_the_plane_percent": [-2.71, -2.71], "strain_along_the_growth_percent": 2.32, "mean_bonds_A": {"Hf–O": 2.065}, "mean_B_O_B_angles_degrees": {"in the plane": 148.1, "across the plane": 156.8}, "electronic_permittivity_r2scan": 4.11, "share_of_exact_exchange": 0.243, "orbitals_of_the_edges_r2scan": {"valence": {"O 2p": 0.979, "Hf 5p": 0.008, "Hf 4f": 0.01}, "conduction": {"O 2p": 0.034, "Hf 5d": 0.965}}, "gap_eV": {"r²SCAN": 4.598, "HSE06": 5.684, "dielectric-dependent hybrid": 6.366, "that hybrid with spin–orbit coupling": 6.305}, "structure_before_relaxing_A": {"symbols": ["O", "O", "O", "O", "O", "O", "O", "O", "O", "O", "O", "O", "Hf", "Hf", "Hf", "Hf", "Sr", "Ca", "Sr", "Ca"], "cell": [[5.555, 0.0, 0.0], [0.0, 5.555, 0.0], [0.0, 0.0, 8.210461]], "positions": [[1.249875, 1.527625, -0.20524], [4.027375, 1.249875, 0.20524], [1.527625, 4.305125, -0.20524], [4.305125, 4.027375, 0.20524], [0.277779, 0.0, 2.052615], [2.499721, 2.7775, 2.052615], [1.249875, 1.527625, 4.310471], [4.027375, 1.249875, 3.89999], [1.527625, 4.305125, 4.310471], [4.305125, 4.027375, 3.89999], [-0.277779, 0.0, 6.157846], [3.055279, 2.7775, 6.157846], [0.0, 0.0, 0.0], [2.7775, 2.7775, 0.0], [0.0, 0.0, 4.10523], [2.7775, 2.7775, 4.10523], [2.7775, 0.0, 2.052615], [0.0, 2.7775, 2.052615], [2.7775, 0.0, 6.157846], [0.0, 2.7775, 6.157846]]}, "structure_after_relaxing_A": {"symbols": ["O", "O", "O", "O", "O", "O", "O", "O", "O", "O", "O", "O", "Hf", "Hf", "Hf", "Hf", "Sr", "Ca", "Sr", "Ca"], "cell": [[5.555, 0.0, 0.0], [0.0, 5.555, 0.0], [0.0, 0.0, 8.263615]], "positions": [[1.060243, 1.716947, 7.844932], [3.83511, 1.058937, 0.17219], [1.71989, 4.496063, 8.091424], [4.494757, 3.838053, 0.418683], [0.317062, 0.268775, 2.065904], [2.345376, 2.738678, 2.065904], [1.060243, 1.716947, 4.55049], [3.83511, 1.058937, 3.959617], [1.71989, 4.496063, 4.303998], [4.494757, 3.838053, 3.713124], [5.237938, -0.268775, 6.197711], [3.209624, 2.816322, 6.197711], [0.0, 0.0, -0.0], [2.7775, 2.7775, -0.0], [0.0, 0.0, 4.131807], [2.7775, 2.7775, 4.131807], [2.82193, -0.164403, 2.065904], [0.021555, 2.613514, 2.065904], [2.73307, 0.164403, 6.197711], [-0.021555, 2.941486, 6.197711]]}}, {"material": "KNbO₃", "is_an_ordered_model_of_an_alloy": false, "strains_along_the_cell_vectors_in_the_plane_percent": [-1.72, -1.72], "principal_strains_in_the_plane_percent": [-1.72, -1.72], "strain_along_the_growth_percent": 0.68, "mean_bonds_A": {"Nb–O": 1.98}, "mean_B_O_B_angles_degrees": {"in the plane": 179.9, "across the plane": 180.0}, "electronic_permittivity_r2scan": 5.65, "share_of_exact_exchange": 0.177, "orbitals_of_the_edges_r2scan": {"valence": {"O 2p": 1.0}, "conduction": {"Nb 4d": 1.0}}, "gap_eV": {"r²SCAN": 1.99, "HSE06": 2.88, "dielectric-dependent hybrid": 3.006, "that hybrid with spin–orbit coupling": 2.962}, "structure_before_relaxing_A": {"symbols": ["O", "O", "O", "O", "O", "O", "O", "O", "O", "O", "O", "O", "Nb", "Nb", "Nb", "Nb", "K", "K", "K", "K"], "cell": [[5.555, 0.0, 0.0], [0.0, 5.555, 0.0], [0.0, 0.0, 8.075443]], "positions": [[1.249875, 1.527625, -0.201915], [4.027375, 1.249875, 0.201915], [1.527625, 4.305125, -0.201915], [4.305125, 4.027375, 0.201915], [0.277711, 0.0, 2.018861], [2.499789, 2.7775, 2.018861], [1.249875, 1.527625, 4.239636], [4.027375, 1.249875, 3.835807], [1.527625, 4.305125, 4.239636], [4.305125, 4.027375, 3.835807], [-0.277711, 0.0, 6.056582], [3.055211, 2.7775, 6.056582], [0.0, 0.0, 0.0], [2.7775, 2.7775, 0.0], [0.0, 0.0, 4.037721], [2.7775, 2.7775, 4.037721], [2.7775, 0.0, 2.018861], [0.0, 2.7775, 2.018861], [2.7775, 0.0, 6.056582], [0.0, 2.7775, 6.056582]]}, "structure_after_relaxing_A": {"symbols": ["O", "O", "O", "O", "O", "O", "O", "O", "O", "O", "O", "O", "Nb", "Nb", "Nb", "Nb", "K", "K", "K", "K"], "cell": [[5.555, 0.0, 0.0], [0.0, 5.555, 0.0], [0.0, 0.0, 8.046198]], "positions": [[1.387056, 1.390428, 8.045523], [4.164556, 1.387072, 0.000675], [1.390444, 4.167928, 8.045523], [4.167944, 4.164572, 0.000675], [0.000647, 8e-05, 2.01155], [2.776853, 2.77758, 2.01155], [1.387056, 1.390428, 4.023774], [4.164556, 1.387072, 4.022424], [1.390444, 4.167928, 4.023774], [4.167944, 4.164572, 4.022424], [5.554353, -8e-05, 6.034649], [2.778147, 2.77742, 6.034649], [0.0, -0.0, 0.0], [2.7775, 2.7775, 0.0], [0.0, -0.0, 4.023099], [2.7775, 2.7775, 4.023099], [2.777429, -0.000112, 2.01155], [7.1e-05, 2.777388, 2.01155], [2.777571, 0.000112, 6.034649], [-7.1e-05, 2.777612, 6.034649]]}}], "superlattice": {"thicknesses_A": {"KNbO₃": 22.1, "Sr₀.₅Ca₀.₅HfO₃": 26.9}, "atoms_held": [1, 3, 6, 8, 11, 14, 17, 20, 23, 26, 29, 31, 34, 36, 39, 42, 45, 48, 51, 53, 56, 59, 63, 66, 70, 73, 76, 79, 82, 85, 89, 92, 95, 98, 102, 105, 108, 111, 115, 118], "structure_before_relaxing_A": {"symbols": ["O", "O", "O", "O", "O", "O", "O", "O", "O", "O", "O", "O", "O", "O", "O", "O", "O", "O", "O", "O", "O", "O", "O", "O", "O", "O", "O", "O", "O", "O", "O", "O", "O", "Nb", "Nb", "Nb", "Nb", "Nb", "Nb", "Nb", "Nb", "Nb", "Nb", "Nb", "K", "K", "K", "K", "K", "K", "K", "K", "K", "K", "K", "O", "O", "O", "O", "O", "O", "O", "O", "O", "O", "O", "O", "O", "O", "O", "O", "O", "O", "O", "O", "O", "O", "O", "O", "O", "O", "O", "O", "O", "O", "O", "O", "O", "O", "O", "O", "O", "O", "O", "Hf", "Hf", "Hf", "Hf", "Hf", "Hf", "Hf", "Hf", "Hf", "Hf", "Hf", "Hf", "Hf", "Sr", "Sr", "Sr", "Ca", "Ca", "Ca", "Sr", "Sr", "Sr", "Sr", "Ca", "Ca", "Ca"], "cell": [[5.555, 0.0, 0.0], [0.0, 5.555, 0.0], [0.0, 0.0, 48.983793]], "positions": [[1.387056, 1.390428, 48.983118], [1.387056, 1.390428, 8.045523], [1.387056, 1.390428, 16.091721], [4.164556, 1.387072, 8.046873], [4.164556, 1.387072, 16.093071], [1.390444, 4.167928, 48.983118], [1.390444, 4.167928, 8.045523], [1.390444, 4.167928, 16.091721], [4.167944, 4.164572, 8.046873], [4.167944, 4.164572, 16.093071], [0.000647, 8e-05, 2.01155], [0.000647, 8e-05, 10.057748], [0.000647, 8e-05, 18.103946], [2.776853, 2.77758, 2.01155], [2.776853, 2.77758, 10.057748], [2.776853, 2.77758, 18.103946], [1.387056, 1.390428, 4.023774], [1.387056, 1.390428, 12.069972], [1.387056, 1.390428, 20.11617], [4.164556, 1.387072, 4.022424], [4.164556, 1.387072, 12.068622], [4.164556, 1.387072, 20.11482], [1.390444, 4.167928, 4.023774], [1.390444, 4.167928, 12.069972], [1.390444, 4.167928, 20.11617], [4.167944, 4.164572, 4.022424], [4.167944, 4.164572, 12.068622], [4.167944, 4.164572, 20.11482], [5.554353, 5.55492, 6.034649], [5.554353, 5.55492, 14.080847], [2.778147, 2.77742, 6.034649], [2.778147, 2.77742, 14.080847], [2.778147, 2.77742, 22.127045], [0.0, 0.0, -0.0], [0.0, 0.0, 8.046198], [0.0, 0.0, 16.092396], [2.7775, 2.7775, 8.046198], [2.7775, 2.7775, 16.092396], [0.0, 0.0, 4.023099], [0.0, 0.0, 12.069297], [0.0, 0.0, 20.115495], [2.7775, 2.7775, 4.023099], [2.7775, 2.7775, 12.069297], [2.7775, 2.7775, 20.115495], [2.777429, 5.554888, 2.01155], [2.777429, 5.554888, 10.057748], [2.777429, 5.554888, 18.103946], [7.1e-05, 2.777388, 2.01155], [7.1e-05, 2.777388, 10.057748], [7.1e-05, 2.777388, 18.103946], [2.777571, 0.000112, 6.034649], [2.777571, 0.000112, 14.080847], [5.554929, 2.777612, 6.034649], [5.554929, 2.777612, 14.080847], [5.554929, 2.777612, 22.127045], [1.060243, 1.716947, 23.774265], [1.060243, 1.716947, 32.03788], [1.060243, 1.716947, 40.301495], [3.83511, 1.058937, 24.365138], [3.83511, 1.058937, 32.628753], [3.83511, 1.058937, 40.892368], [3.83511, 1.058937, 0.17219], [1.71989, 4.496063, 24.020757], [1.71989, 4.496063, 32.284372], [1.71989, 4.496063, 40.547987], [4.494757, 3.838053, 24.611631], [4.494757, 3.838053, 32.875246], [4.494757, 3.838053, 41.138861], [4.494757, 3.838053, 0.418683], [0.317062, 0.268775, 26.258852], [0.317062, 0.268775, 34.522467], [0.317062, 0.268775, 42.786082], [2.345376, 2.738678, 26.258852], [2.345376, 2.738678, 34.522467], [2.345376, 2.738678, 42.786082], [1.060243, 1.716947, 28.743438], [1.060243, 1.716947, 37.007053], [1.060243, 1.716947, 45.270668], [3.83511, 1.058937, 28.152565], [3.83511, 1.058937, 36.41618], [3.83511, 1.058937, 44.679795], [1.71989, 4.496063, 28.496946], [1.71989, 4.496063, 36.760561], [1.71989, 4.496063, 45.024176], [4.494757, 3.838053, 27.906072], [4.494757, 3.838053, 36.169687], [4.494757, 3.838053, 44.433302], [5.237938, 5.286225, 22.127044], [5.237938, 5.286225, 30.390659], [5.237938, 5.286225, 38.654274], [5.237938, 5.286225, 46.917889], [3.209624, 2.816322, 30.390659], [3.209624, 2.816322, 38.654274], [3.209624, 2.816322, 46.917889], [0.0, 0.0, 24.192948], [0.0, 0.0, 32.456563], [0.0, 0.0, 40.720178], [2.7775, 2.7775, 24.192948], [2.7775, 2.7775, 32.456563], [2.7775, 2.7775, 40.720178], [2.7775, 2.7775, 0.0], [0.0, 0.0, 28.324755], [0.0, 0.0, 36.58837], [0.0, 0.0, 44.851985], [2.7775, 2.7775, 28.324755], [2.7775, 2.7775, 36.58837], [2.7775, 2.7775, 44.851985], [2.82193, 5.390597, 26.258852], [2.82193, 5.390597, 34.522467], [2.82193, 5.390597, 42.786082], [0.021555, 2.613514, 26.258852], [0.021555, 2.613514, 34.522467], [0.021555, 2.613514, 42.786082], [2.73307, 0.164403, 22.127044], [2.73307, 0.164403, 30.390659], [2.73307, 0.164403, 38.654274], [2.73307, 0.164403, 46.917889], [5.533445, 2.941486, 30.390659], [5.533445, 2.941486, 38.654274], [5.533445, 2.941486, 46.917889]]}, "structure_after_relaxing_A": {"symbols": ["O", "O", "O", "O", "O", "O", "O", "O", "O", "O", "O", "O", "O", "O", "O", "O", "O", "O", "O", "O", "O", "O", "O", "O", "O", "O", "O", "O", "O", "O", "O", "O", "O", "Nb", "Nb", "Nb", "Nb", "Nb", "Nb", "Nb", "Nb", "Nb", "Nb", "Nb", "K", "K", "K", "K", "K", "K", "K", "K", "K", "K", "K", "O", "O", "O", "O", "O", "O", "O", "O", "O", "O", "O", "O", "O", "O", "O", "O", "O", "O", "O", "O", "O", "O", "O", "O", "O", "O", "O", "O", "O", "O", "O", "O", "O", "O", "O", "O", "O", "O", "O", "Hf", "Hf", "Hf", "Hf", "Hf", "Hf", "Hf", "Hf", "Hf", "Hf", "Hf", "Hf", "Hf", "Sr", "Sr", "Sr", "Ca", "Ca", "Ca", "Sr", "Sr", "Sr", "Sr", "Ca", "Ca", "Ca"], "cell": [[5.555, 0.0, 0.0], [0.0, 5.555, 0.0], [0.0, 0.0, 48.983793]], "positions": [[1.131967, 1.574006, 48.590761], [1.387056, 1.390428, 8.045523], [1.393272, 1.363658, 16.074331], [4.164556, 1.387072, 8.046873], [4.144711, 1.358613, 16.088945], [1.574518, 4.413343, 48.778079], [1.390444, 4.167928, 8.045523], [1.366279, 4.136077, 16.078831], [4.167944, 4.164572, 8.046873], [4.171596, 4.139997, 16.097866], [0.074307, 0.039359, 1.972909], [0.000647, 8e-05, 10.057748], [0.01838, 0.00549, 18.090568], [2.710972, 2.746525, 2.059521], [2.776853, 2.77758, 10.057748], [2.744027, 2.76221, 18.088549], [1.365366, 1.386467, 4.067853], [1.387056, 1.390428, 12.069972], [1.448635, 1.31845, 20.183054], [4.149342, 1.371156, 4.020439], [4.164556, 1.387072, 12.068622], [4.169232, 1.398988, 20.075798], [1.35181, 4.14833, 4.041098], [1.390444, 4.167928, 12.069972], [1.355361, 4.139917, 20.130808], [4.141054, 4.181735, 3.998738], [4.167944, 4.164572, 12.068622], [4.11715, 4.206404, 20.060789], [5.542861, 5.546812, 6.033407], [5.554353, 5.55492, 14.080847], [2.781585, 2.780715, 6.050073], [2.778147, 2.77742, 14.080847], [2.858342, 2.795421, 22.05929], [-0.033205, -0.001589, 0.000833], [0.0, 0.0, 8.046198], [0.007086, 0.067661, 16.083548], [2.7775, 2.7775, 8.046198], [2.780951, 2.843899, 16.08487], [0.071546, -0.004676, 4.050388], [0.0, 0.0, 12.069297], [-0.018732, 0.057919, 20.106384], [2.843001, 2.768399, 4.005068], [2.7775, 2.7775, 12.069297], [2.768227, 2.842515, 20.106753], [2.805291, 5.527611, 2.042049], [2.777429, 5.554888, 10.057748], [2.773654, 5.584472, 18.071889], [0.019869, 2.761198, 2.046931], [7.1e-05, 2.777388, 10.057748], [-0.008554, 2.807885, 18.086442], [2.794319, -0.003957, 6.043813], [2.777571, 0.000112, 14.080847], [5.56845, 2.774284, 6.045161], [5.554929, 2.777612, 14.080847], [5.544965, 2.81058, 22.136187], [1.070555, 1.698254, 24.135012], [1.060243, 1.716947, 32.03788], [1.058228, 1.71959, 40.295568], [3.835943, 1.043492, 24.19018], [3.83511, 1.058937, 32.628753], [3.828235, 1.060992, 40.874543], [3.963442, 1.118493, -0.052252], [1.747396, 4.508361, 24.02963], [1.71989, 4.496063, 32.284372], [1.714109, 4.499221, 40.553738], [4.467354, 3.856986, 24.642593], [4.494757, 3.838053, 32.875246], [4.488556, 3.845227, 41.143788], [4.451962, 3.938868, 0.034838], [0.249209, 0.225646, 26.284944], [0.317062, 0.268775, 34.522467], [0.294408, 0.289298, 42.780387], [2.424049, 2.739546, 26.287047], [2.345376, 2.738678, 34.522467], [2.345166, 2.724099, 42.773547], [1.076192, 1.708734, 28.738517], [1.060243, 1.716947, 37.007053], [1.014327, 1.757007, 45.247093], [3.83093, 1.034172, 28.186732], [3.83511, 1.058937, 36.41618], [3.809294, 1.059171, 44.705061], [1.740155, 4.495139, 28.48203], [1.71989, 4.496063, 36.760561], [1.721158, 4.525212, 44.960027], [4.540481, 3.800685, 27.964085], [4.494757, 3.838053, 36.169687], [4.479106, 3.849275, 44.455581], [5.439848, 5.509384, 22.059277], [5.245928, 5.280467, 30.402449], [5.237938, 5.286225, 38.654274], [5.315766, 5.332848, 46.914497], [3.214204, 2.818674, 30.404313], [3.209624, 2.816322, 38.654274], [3.118609, 2.844369, 46.890688], [0.023793, -0.018564, 24.236762], [0.0, 0.0, 32.456563], [-0.005002, 0.008478, 40.713944], [2.765663, 2.76129, 24.239541], [2.7775, 2.7775, 32.456563], [2.776508, 2.781783, 40.711854], [2.771102, 2.794152, -0.033035], [0.004105, -0.009136, 28.348571], [0.0, 0.0, 36.58837], [-0.005439, 0.014824, 44.838394], [2.807642, 2.7787, 28.348727], [2.7775, 2.7775, 36.58837], [2.747893, 2.779021, 44.83131], [2.836496, 5.421944, 26.248046], [2.82193, 5.390597, 34.522467], [2.818921, 5.403138, 42.774035], [0.081614, 2.614088, 26.262011], [0.021555, 2.613514, 34.522467], [0.018203, 2.634767, 42.796103], [2.76618, 0.072025, 22.111579], [2.734735, 0.161457, 30.396306], [2.73307, 0.164403, 38.654274], [2.727039, 0.117061, 46.896882], [5.538951, 2.936496, 30.382807], [5.533445, 2.941486, 38.654274], [5.479939, 2.931856, 46.954523]]}}, "run_times": ["r²SCAN relaxation of a strained layer in the DFT code, 4 runs (20 atoms): 15 to 65 s each on 16 vCPUs (AMD EPYC).", "r²SCAN bands and permittivity of a strained layer in the DFT code, 2 runs (20 atoms): 78 to 96 s each on 16 vCPUs (AMD EPYC).", "r²SCAN, HSE06, dielectric-dependent hybrid and spin–orbit levels of a strained layer in the DFT code, 2 runs (20 atoms): 140 to 171 s each on 16 vCPUs (AMD EPYC).", "r²SCAN relaxation of the superlattice (120 atoms): 260 s on 16 vCPUs (AMD EPYC)."]}